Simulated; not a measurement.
{"formula": "C13H13N3OS", "space_group": "P2_1", "property": "relaxed structure and formation energy", "method": {"name": "r²SCAN+rVV10", "program": "dft", "known_error": "On molecular and organic crystals with hydrogen in our tests, none with a Hubbard U, it put 14 formation energies 0.1 eV per atom below their measured enthalpies, and made volumes 5% too small, on average. Its competing phases and elements may have used any of our builds. Put on one zero, their energies agreed within 0.13 meV per atom in nine of ten, but about one magnetic run in fifty ended in another state."}, "notes": ["The hull is built from a list of measured and predicted phases of these elements, in the same method. Most of those were relaxed by a learned potential and then loosely by DFT, which in a few left the potential's cell as it was.", "The formation energy leaves out zero-point energy, which matters with so much hydrogen, and in our tests those of compounds rich in N–H bonds lay 0.06 to 0.19 eV per atom below their measured enthalpies.", "The cohesive energy is relative to free atoms, and not to free molecules.", "An organic compound can lie far above the hull and still keep, since its bonds change only over high barriers.", "The groups are judged by their atoms' distances, and leave out bonds to metals.", "A label such as C1 counts that element's sites, in the structure's order.", "The formation energy is relative to graphite, H₂ molecules, O₂ molecules, N₂ molecules and orthorhombic S₈.", "Our list of phases has no other structure of this formula, so none was compared.", "In a crystal of molecules, the gap in r²SCAN+rVV10 was typically 35 to 45% narrower than by G₀W₀ in our tests."], "values": {"formation_energy_eV_per_atom": -0.075, "energy_above_hull_meV_per_atom": 211, "cohesive_energy_eV_per_atom": 4.94, "band_gap_eV": 2.33, "gap_is_direct": false, "least_direct_gap_eV": 2.36, "density_g_per_cm3": 1.48, "volume_Å3_per_atom": 9.39, "magnetic_order": "none", "covalent_groups_of_non_metals_per_formula_unit": {"C13H13N3OS": 1}, "dimensions_of_bonding": 0, "is_polar": true, "nearest_neighbours_Å": {"H–O": 1.0, "H–N": 1.01, "C–H": 1.08, "C–N": 1.3, "C–O": 1.34, "N–N": 1.36, "C–C": 1.37, "C–S": 1.68}, "neighbours": {"C1": "3 H (1 at 1.08 and 2 at 1.09 Å) and 1 N at 1.45 Å", "C2, C3, C5, C8, C12 and C13": "1 H at 1.08 to 1.09 Å and 2 C at 1.37 to 1.41 Å (C–C–C 120 to 121°)", "C4": "1 H at 1.09 Å, 1 N at 1.30 Å and 1 C at 1.44 Å (N–C–C 119°)", "C6, C7 and C10": "3 C at 1.41 to 1.44 Å", "C9": "2 N at 1.34 and 1.37 Å (117° apart) and 1 S at 1.68 Å", "C11": "1 O at 1.34 Å and 2 C at 1.41 Å", "H1, H2, H3, H4, H5, H6, H7, H8, H10 and H11": "1 C at 1.08 to 1.09 Å", "H9": "1 O at 1.00 Å, facing 1 N at 1.62 Å (O–H···N 149°)", "H12": "1 N at 1.01 Å, facing 1 S at 2.61 Å (N–H···S 135°)", "H13": "1 N at 1.01 Å, facing 1 O at 2.02 Å (N–H···O 162°)", "O": "1 H at 1.00 Å and 1 C at 1.34 Å", "N1": "1 N at 1.36 Å and 2 C at 1.37 and 1.45 Å", "N2": "1 C at 1.30 Å and 1 N at 1.36 Å (C–N–N 122°)", "N3": "2 H at 1.01 Å (117° apart) and 1 C at 1.34 Å", "S": "1 C at 1.68 Å"}, "lowest_mixture_of_other_formulas": [{"formula": "C", "share_of_atoms": 0.419}, {"formula": "(NH4)2S", "space_group": "Fm-3m", "share_of_atoms": 0.355, "formation_energy_eV_per_atom": -0.377, "structure_is_from": "OQMD"}, {"formula": "NH3·H2O", "space_group": "Pbca", "share_of_atoms": 0.226, "formation_energy_eV_per_atom": -0.675}], "energy_above_that_mixture_meV_per_atom": 211}, "structure": {"cell": {"a": 7.862, "b": 6.473, "c": 11.739, "beta": 102.89}, "sites": [["C", "2a", 0.0656, 0.0251, 0.1016], ["C", "2a", 0.1486, 0.676, 0.6179], ["C", "2a", 0.1588, 0.6866, 0.5023], ["C", "2a", 0.2043, 0.7102, 0.2581], ["C", "2a", 0.2073, 0.5, 0.6856], ["C", "2a", 0.2301, 0.5224, 0.4486], ["C", "2a", 0.2575, 0.5323, 0.3316], ["C", "2a", 0.271, 0.3342, 0.6349], ["C", "2a", 0.2775, 0.8942, 0.9906], ["C", "2a", 0.284, 0.3416, 0.5171], ["C", "2a", 0.3366, 0.3631, 0.2889], ["C", "2a", 0.3559, 0.1732, 0.4672], ["C", "2a", 0.3813, 0.1831, 0.356], ["H", "2a", 0.097, 1.0942, 0.1884], ["H", "2a", 0.0562, 0.4378, 0.9103], ["H", "2a", 0.054, 0.1459, 0.0364], ["H", "2a", 0.0976, 0.8064, 0.6578], ["H", "2a", 0.1141, 0.8262, 0.4541], ["H", "2a", 0.1147, 0.8206, 0.2828], ["H", "2a", 0.2046, 0.4964, 0.7774], ["H", "2a", 0.315, 0.1959, 0.6853], ["H", "2a", 0.3349, 0.5026, 0.1477], ["H", "2a", 0.3939, 0.0361, 0.52], ["H", "2a", 0.4409, 0.0573, 0.3181], ["H", "2a", 0.4837, 0.7036, 0.0643], ["H", "2a", 0.4675, 0.7764, 0.921], ["O", "2a", 0.3694, 0.3622, 0.1814], ["N", "2a", 0.2054, 0.8881, 0.0867], ["N", "2a", 0.2612, 0.7314, 0.1632], ["N", "2a", 0.4099, 0.7637, 0.9897], ["S", "2a", 0.2022, 0.0511, 0.876]], "relaxed_in": "r²SCAN+rVV10", "before_relaxation": {"source": "a measured one from the Crystallography Open Database", "space_group": "P2_1", "cell": {"a": 8.056, "b": 6.759, "c": 11.694, "beta": 102.93}, "sites": [["C", "2a", 0.0638, 0, 0.0948], ["C", "2a", 0.1531, 0.6887, 0.613], ["C", "2a", 0.1653, 0.6937, 0.4976], ["C", "2a", 0.207, 0.7007, 0.2536], ["C", "2a", 0.2085, 0.5217, 0.6826], ["C", "2a", 0.2329, 0.53, 0.447], ["C", "2a", 0.2581, 0.5322, 0.3285], ["C", "2a", 0.269, 0.3614, 0.6368], ["C", "2a", 0.279, 0.8874, 0.9875], ["C", "2a", 0.2836, 0.3619, 0.5182], ["C", "2a", 0.3307, 0.3663, 0.2892], ["C", "2a", 0.3513, 0.1956, 0.4699], ["C", "2a", 0.3745, 0.1984, 0.3591], ["H", "2a", 0.0302, 0.9666, 0.1662], ["H", "2a", 0.0308, 0.4808, 0.9706], ["H", "2a", 0.0991, 0.1358, 0.0977], ["H", "2a", 0.108, 0.7965, 0.6452], ["H", "2a", 0.129, 0.8053, 0.4524], ["H", "2a", 0.1351, 0.7954, 0.2741], ["H", "2a", 0.2033, 0.5218, 0.7612], ["H", "2a", 0.3013, 0.25, 0.6831], ["H", "2a", 0.3314, 0.4574, 0.1447], ["H", "2a", 0.3802, 0.0827, 0.5154], ["H", "2a", 0.4197, 0.0883, 0.3292], ["H", "2a", 0.4443, 0.6868, 0.0446], ["H", "2a", 0.4611, 0.7714, 0.9301], ["O", "2a", 0.3609, 0.3541, 0.1804], ["N", "2a", 0.2049, 0.873, 0.0813], ["N", "2a", 0.2607, 0.7211, 0.158], ["N", "2a", 0.4103, 0.7677, 0.9874], ["S", "2a", 0.2096, 0.0428, 0.8759]]}}, "measured": ["The calculation began from the structure of COD 2010780 (Lovejoy et al., Acta Crystallographica C, 2000, doi:10.1107/S0108270199015140)."], "notes_on_the_results": {"notes": ["DFT reaches this structure both by itself and after a learned potential has taken the relaxation's first steps. No distortion of lower symmetry was looked for, except any that an order of spins or orbitals brings, so the crystal may be unstable against one.", "Its volume ends 6% smaller than in the measured structure from which it began. The calculation leaves out thermal and zero-point expansion.", "The strongest bonds, judged by their lengths, form separate C₁₃H₁₃ON₃S groups, and the shortest contact between those is H–O at 2.02 Å. Between atoms other than H it is O–N at 3.00 Å.", "No moments survive from a start with parallel spins.", "The band gap is indirect, from a point near k = (0.09, 0, −0.22) to a point near k = (0.5, 0.33, 0). The least direct gap lies at a point near k = (0.15, 0, −0.16). Here k is in the reciprocal axes of the conventional cell."]}, "run_times": {"relaxation_and_ground_state": ["The learned potential PET-MAD, first guess at the structure, which DFT may not use (62 atoms): 34 s on 4 vCPUs (Intel Xeon).", "r²SCAN+rVV10 single point, 2 runs (62 atoms, 18 k-points, spin-polarised): 10 to 25 s each on 16 vCPUs.", "r²SCAN+rVV10 relaxation, 4 runs (62 atoms): from 7 s (18 k-points, 2 steps) to 52 s (72 k-points, 2 steps) on 16 vCPUs, summing to 1.8 min.", "r²SCAN+rVV10 single point with band energies, 3 runs (62 atoms, 18 k-points): from 9 s (bands at 20 k-points) to 47 s (bands at 56 k-points) on 16 vCPUs, summing to 82 s.", "Together these used 61 vCPU-minutes."]}}